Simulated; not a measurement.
{"material": "amorphous Hf₀.₆Nb₀.₄O₁.₆N₀.₄ on GaN", "family": "amorphous insulators on GaN and silicon carbide", "design": {"channel": "GaN", "host": "Hf", "guest": "Nb", "share": 0.4, "nitrogen": 0.2}, "what": "one periodic stack of amorphous Hf₀.₆Nb₀.₄O₁.₆N₀.₄ and GaN(0001), with two interfaces", "formula": "Ga120Hf21Nb14H18N136O62", "method": "Quenched from the melt with the learned potential PET-MAD, and partly relaxed in r²SCAN with the channel's inner planes held. The barriers use this stack's line-up, HSE06 edges for the channel, and dielectric-dependent PBE0 edges for the vibrating glass. The channel is two mirrored halves, whose backs are capped with hydrogen and face each other across a gap.", "check_against_measurements": {"summary": "Barriers for holes were compared with 18 photoemission values from three groups, mostly of simple oxides on GaN. A change of insulator within one group's values was 0.63 eV off, against 1.03 eV for predicting no change, but among the metal oxides alone it was hardly better than predicting no change. Barriers for electrons failed the same check (1.6 eV off, no better than no change), and oxynitrides, the interface's own dipole and the other properties are unchecked.", "properties": {"barrier for holes": {"bar": "missed, with an error in a change of 0.63 eV, where 0.5 was allowed and predicting no change gives 1.03", "least_change_taken_as_resolved": "0.65 eV"}}, "failed": {"barrier for electrons": "an error in a change of 1.63 eV, against a bar of 0.50 and 1.60 for predicting no change"}}, "known_limit": "Against 12 measured cases on GaN and SiC, ten of this method's conduction edges were within about 0.8 eV, as often high as low. MgO's was about 3 eV too low, and that of an oxide of Al and Ti 1.5 eV too high. So a change in the barrier for electrons between insulators was no better than predicting none.", "caveats": ["By our own rule, a cell is partly crystallised if its cations' strongest Bragg peak is over half a perfect crystal's. Glassy ones have 0.15 to 0.4 of it, and some lie between.", "The hybrid's gaps of these glasses can miss those of real films by about 2 eV either way. Silica's is 9.9 eV against a measured 8.9 (Afanas'ev and Stesmans, 2000), and MgO's barriers on GaN are 2.3 eV for holes and 0.1 for electrons, against a measured 1.2 and 2.8 (Supardan and colleagues, 2019)."], "against_photoemission": "This very pair wasn't compared. In the check's HfO₂ on GaN, the barrier for holes is 0.31 eV above the median of 2 series of measurements (whose values span 1.3 eV). Nitrogen moves the valence edge, and this design may miss by another amount.", "quench_ps": 13.8, "partly_crystallised": false, "strongest_bragg_peak_of_the_cations": 0.298, "barriers_ev": {"electrons": 0.619, "holes": 0.115}, "r2scan_gap_at_one_k_point_ev": 2.193, "largest_force_left_ev_angstrom": 0.14, "structure_from_learned_potential": {"lattice_angstrom": [[9.567, 5.524, 0.0], [-9.567, 5.524, 0.0], [0.0, 0.0, 44.426]], "sites_fractional": [["Ga", 0.0009, 0.5003, 0.6319], ["Ga", 0.1706, 0.8351, 0.6318], ["Ga", 0.0052, 0.997, 0.6286], ["Ga", 0.1682, 0.3367, 0.6327], ["Ga", 0.337, 0.6672, 0.6342], ["Ga", 0.3326, 0.1657, 0.6282], ["Ga", 0.5042, 0.4957, 0.6324], ["Ga", 0.6684, 0.8271, 0.6319], ["Ga", 0.5056, 0.998, 0.6336], ["Ga", 0.6644, 0.3275, 0.6313], ["Ga", 0.8349, 0.6658, 0.6311], ["Ga", 0.8374, 0.1623, 0.6286], ["N", 0.1702, 0.6662, 0.6182], ["N", 0.3392, 0.9991, 0.6176], ["N", 0.1661, 0.17, 0.6161], ["N", 0.3391, 0.5017, 0.6187], ["N", 0.5034, 0.8315, 0.6181], ["N", 0.5018, 0.3309, 0.616], ["N", 0.668, 0.6629, 0.6169], ["N", 0.8344, 0.9931, 0.6163], ["N", 0.6688, 0.1632, 0.6169], ["N", 0.8318, 0.4961, 0.6179], ["N", 0.0023, 0.829, 0.6158], ["N", 0.0005, 0.3344, 0.6168], ["Ga", 0.1677, 0.6667, 0.5738], ["Ga", 0.3345, 0.9992, 0.5733], ["Ga", 0.1664, 0.168, 0.5725], ["Ga", 0.3346, 0.5008, 0.5741], ["Ga", 0.5001, 0.8329, 0.5739], ["Ga", 0.5009, 0.334, 0.5726], ["Ga", 0.6666, 0.6661, 0.5732], ["Ga", 0.8327, 0.9983, 0.5726], ["Ga", 0.6661, 0.1659, 0.5731], ["Ga", 0.8332, 0.4994, 0.5735], ["Ga", 0.0002, 0.8322, 0.5725], ["Ga", 0.0006, 0.3341, 0.573], ["N", 0.0, 0.5, 0.5587], ["N", 0.1667, 0.8333, 0.5587], ["N", 0.0, 0.0, 0.5587], ["N", 0.1667, 0.3333, 0.5587], ["N", 0.3333, 0.6667, 0.5587], ["N", 0.3333, 0.1667, 0.5587], ["N", 0.5, 0.5, 0.5587], ["N", 0.6667, 0.8333, 0.5587], ["N", 0.5, 0.0, 0.5587], ["N", 0.6667, 0.3333, 0.5587], ["N", 0.8333, 0.6667, 0.5587], ["N", 0.8333, 0.1667, 0.5587], ["Ga", 0.0, 0.5, 0.5146], ["Ga", 0.1667, 0.8333, 0.5146], ["Ga", 0.0, 0.0, 0.5146], ["Ga", 0.1667, 0.3333, 0.5146], ["Ga", 0.3333, 0.6667, 0.5146], ["Ga", 0.3333, 0.1667, 0.5146], ["Ga", 0.5, 0.5, 0.5146], ["Ga", 0.6667, 0.8333, 0.5146], ["Ga", 0.5, 0.0, 0.5146], ["Ga", 0.6667, 0.3333, 0.5146], ["Ga", 0.8333, 0.6667, 0.5146], ["Ga", 0.8333, 0.1667, 0.5146], ["N", 0.1667, 0.6667, 0.5002], ["N", 0.3333, 1.0, 0.5002], ["N", 0.1667, 0.1667, 0.5002], ["N", 0.3333, 0.5, 0.5002], ["N", 0.5, 0.8333, 0.5002], ["N", 0.5, 0.3333, 0.5002], ["N", 0.6667, 0.6667, 0.5002], ["N", 0.8333, 1.0, 0.5002], ["N", 0.6667, 0.1667, 0.5002], ["N", 0.8333, 0.5, 0.5002], ["N", 0.0, 0.8333, 0.5002], ["N", 1.0, 0.3333, 0.5002], ["Ga", 0.1667, 0.6667, 0.4562], ["Ga", 0.3333, 1.0, 0.4562], ["Ga", 0.1667, 0.1667, 0.4562], ["Ga", 0.3333, 0.5, 0.4562], ["Ga", 0.5, 0.8333, 0.4562], ["Ga", 0.5, 0.3333, 0.4562], ["Ga", 0.6667, 0.6667, 0.4562], ["Ga", 0.8333, 1.0, 0.4562], ["Ga", 0.6667, 0.1667, 0.4562], ["Ga", 0.8333, 0.5, 0.4562], ["Ga", 0.0, 0.8333, 0.4562], ["Ga", 1.0, 0.3333, 0.4562], ["N", 0.0, 0.5, 0.4418], ["N", 0.1667, 0.8333, 0.4418], ["N", 0.0, 0.0, 0.4418], ["N", 0.1667, 0.3333, 0.4418], ["N", 0.3333, 0.6667, 0.4418], ["N", 0.3333, 0.1667, 0.4418], ["N", 0.5, 0.5, 0.4418], ["N", 0.6667, 0.8333, 0.4418], ["N", 0.5, 0.0, 0.4418], ["N", 0.6667, 0.3333, 0.4418], ["N", 0.8333, 0.6667, 0.4418], ["N", 0.8333, 0.1667, 0.4418], ["Ga", 0.0, 0.5, 0.3977], ["Ga", 0.1667, 0.8333, 0.3977], ["Ga", 0.0, 0.0, 0.3977], ["Ga", 0.1667, 0.3333, 0.3977], ["Ga", 0.3333, 0.6667, 0.3977], ["Ga", 0.3333, 0.1667, 0.3977], ["Ga", 0.5, 0.5, 0.3977], ["Ga", 0.6667, 0.8333, 0.3977], ["Ga", 0.5, 0.0, 0.3977], ["Ga", 0.6667, 0.3333, 0.3977], ["Ga", 0.8333, 0.6667, 0.3977], ["Ga", 0.8333, 0.1667, 0.3977], ["N", 0.1667, 0.6667, 0.3833], ["N", 0.3333, 1.0, 0.3833], ["N", 0.1667, 0.1667, 0.3833], ["N", 0.3333, 0.5, 0.3833], ["N", 0.5, 0.8333, 0.3833], ["N", 0.5, 0.3333, 0.3833], ["N", 0.6667, 0.6667, 0.3833], ["N", 0.8333, 1.0, 0.3833], ["N", 0.6667, 0.1667, 0.3833], ["N", 0.8333, 0.5, 0.3833], ["N", 0.0, 0.8333, 0.3833], ["N", 1.0, 0.3333, 0.3833], ["H", 0.3333, 1.0, 0.3603], ["H", 0.1667, 0.1667, 0.3603], ["H", 0.3333, 0.5, 0.3603], ["H", 0.5, 0.8333, 0.3603], ["H", 0.6667, 0.6667, 0.3603], ["H", 0.6667, 0.1667, 0.3603], ["H", 0.8333, 0.5, 0.3603], ["H", 0.0, 0.8333, 0.3603], ["H", 1.0, 0.3333, 0.3603], ["Ga", 0.9966, 0.5026, 0.9994], ["Ga", 0.1632, 0.8381, 0.9991], ["Ga", 0.9977, 0.0042, 0.9971], ["Ga", 0.1603, 0.3337, 0.9988], ["Ga", 0.3289, 0.6673, 0.0018], ["Ga", 0.3349, 0.1755, 0.996], ["Ga", 0.499, 0.5013, 0.0022], ["Ga", 0.6675, 0.8381, 0.0079], ["Ga", 0.4988, 0.0065, 0.0007], ["Ga", 0.6644, 0.3346, 0.0008], ["Ga", 0.8318, 0.6681, 0.0004], ["Ga", 0.8313, 0.1737, 0.0024], ["N", 0.1633, 0.671, 0.0147], ["N", 0.3302, 0.0047, 0.0133], ["N", 0.1658, 0.1686, 0.0129], ["N", 0.3296, 0.5003, 0.0139], ["N", 0.4981, 0.8365, 0.014], ["N", 0.4986, 0.3339, 0.015], ["N", 0.6665, 0.6704, 0.0151], ["N", 0.8337, 0.0058, 0.0151], ["N", 0.6636, 0.1688, 0.0159], ["N", 0.8304, 0.502, 0.0147], ["N", 0.9969, 0.8374, 0.0139], ["N", 0.9983, 0.3393, 0.0152], ["Ga", 0.165, 0.6673, 0.0584], ["Ga", 0.3321, 0.0012, 0.0576], ["Ga", 0.1673, 0.1668, 0.0571], ["Ga", 0.3319, 0.499, 0.0584], ["Ga", 0.4982, 0.834, 0.0594], ["Ga", 0.4992, 0.3316, 0.0585], ["Ga", 0.6672, 0.6655, 0.0597], ["Ga", 0.8362, 0.0025, 0.0594], ["Ga", 0.6664, 0.1672, 0.0592], ["Ga", 0.8333, 0.4999, 0.0585], ["Ga", 0.0002, 0.8344, 0.0579], ["Ga", 0.0008, 0.335, 0.0587], ["N", 0.0, 0.5, 0.0729], ["N", 0.1667, 0.8333, 0.0729], ["N", 0.0, 0.0, 0.0729], ["N", 0.1667, 0.3333, 0.0729], ["N", 0.3333, 0.6667, 0.0729], ["N", 0.3333, 0.1667, 0.0729], ["N", 0.5, 0.5, 0.0729], ["N", 0.6667, 0.8333, 0.0729], ["N", 0.5, 0.0, 0.0729], ["N", 0.6667, 0.3333, 0.0729], ["N", 0.8333, 0.6667, 0.0729], ["N", 0.8333, 0.1667, 0.0729], ["Ga", 0.0, 0.5, 0.1169], ["Ga", 0.1667, 0.8333, 0.1169], ["Ga", 0.0, 0.0, 0.1169], ["Ga", 0.1667, 0.3333, 0.1169], ["Ga", 0.3333, 0.6667, 0.1169], ["Ga", 0.3333, 0.1667, 0.1169], ["Ga", 0.5, 0.5, 0.1169], ["Ga", 0.6667, 0.8333, 0.1169], ["Ga", 0.5, 0.0, 0.1169], ["Ga", 0.6667, 0.3333, 0.1169], ["Ga", 0.8333, 0.6667, 0.1169], ["Ga", 0.8333, 0.1667, 0.1169], ["N", 0.1667, 0.6667, 0.1313], ["N", 0.3333, 1.0, 0.1313], ["N", 0.1667, 0.1667, 0.1313], ["N", 0.3333, 0.5, 0.1313], ["N", 0.5, 0.8333, 0.1313], ["N", 0.5, 0.3333, 0.1313], ["N", 0.6667, 0.6667, 0.1313], ["N", 0.8333, 1.0, 0.1313], ["N", 0.6667, 0.1667, 0.1313], ["N", 0.8333, 0.5, 0.1313], ["N", 0.0, 0.8333, 0.1313], ["N", 1.0, 0.3333, 0.1313], ["Ga", 0.1667, 0.6667, 0.1754], ["Ga", 0.3333, 1.0, 0.1754], ["Ga", 0.1667, 0.1667, 0.1754], ["Ga", 0.3333, 0.5, 0.1754], ["Ga", 0.5, 0.8333, 0.1754], ["Ga", 0.5, 0.3333, 0.1754], ["Ga", 0.6667, 0.6667, 0.1754], ["Ga", 0.8333, 1.0, 0.1754], ["Ga", 0.6667, 0.1667, 0.1754], ["Ga", 0.8333, 0.5, 0.1754], ["Ga", 0.0, 0.8333, 0.1754], ["Ga", 1.0, 0.3333, 0.1754], ["N", 0.0, 0.5, 0.1898], ["N", 0.1667, 0.8333, 0.1898], ["N", 0.0, 0.0, 0.1898], ["N", 0.1667, 0.3333, 0.1898], ["N", 0.3333, 0.6667, 0.1898], ["N", 0.3333, 0.1667, 0.1898], ["N", 0.5, 0.5, 0.1898], ["N", 0.6667, 0.8333, 0.1898], ["N", 0.5, 0.0, 0.1898], ["N", 0.6667, 0.3333, 0.1898], ["N", 0.8333, 0.6667, 0.1898], ["N", 0.8333, 0.1667, 0.1898], ["Ga", 0.0, 0.5, 0.2338], ["Ga", 0.1667, 0.8333, 0.2338], ["Ga", 0.0, 0.0, 0.2338], ["Ga", 0.1667, 0.3333, 0.2338], ["Ga", 0.3333, 0.6667, 0.2338], ["Ga", 0.3333, 0.1667, 0.2338], ["Ga", 0.5, 0.5, 0.2338], ["Ga", 0.6667, 0.8333, 0.2338], ["Ga", 0.5, 0.0, 0.2338], ["Ga", 0.6667, 0.3333, 0.2338], ["Ga", 0.8333, 0.6667, 0.2338], ["Ga", 0.8333, 0.1667, 0.2338], ["N", 0.1667, 0.6667, 0.2482], ["N", 0.3333, 1.0, 0.2482], ["N", 0.1667, 0.1667, 0.2482], ["N", 0.3333, 0.5, 0.2482], ["N", 0.5, 0.8333, 0.2482], ["N", 0.5, 0.3333, 0.2482], ["N", 0.6667, 0.6667, 0.2482], ["N", 0.8333, 1.0, 0.2482], ["N", 0.6667, 0.1667, 0.2482], ["N", 0.8333, 0.5, 0.2482], ["N", 0.0, 0.8333, 0.2482], ["N", 1.0, 0.3333, 0.2482], ["H", 0.3333, 1.0, 0.2712], ["H", 0.1667, 0.1667, 0.2712], ["H", 0.3333, 0.5, 0.2712], ["H", 0.5, 0.8333, 0.2712], ["H", 0.6667, 0.6667, 0.2712], ["H", 0.6667, 0.1667, 0.2712], ["H", 0.8333, 0.5, 0.2712], ["H", 0.0, 0.8333, 0.2712], ["H", 1.0, 0.3333, 0.2712], ["Nb", 0.8288, 0.4951, 0.9312], ["O", 0.7148, 0.0529, 0.832], ["O", 0.6348, 0.2824, 0.6727], ["O", 0.84, 0.6675, 0.6733], ["Nb", 0.675, 0.1657, 0.932], ["O", 0.3536, 0.7029, 0.6758], ["O", 0.6981, 0.5452, 0.7874], ["O", 0.5667, 0.028, 0.7856], ["Hf", 0.6505, 0.4038, 0.8707], ["Nb", 0.1783, 0.0708, 0.7024], ["Nb", 0.2539, 0.7246, 0.8675], ["O", 0.987, 0.8999, 0.8913], ["O", 0.2823, 0.5721, 0.8527], ["Hf", 0.457, 0.1104, 0.7605], ["Hf", 0.222, 0.7649, 0.7622], ["N", 0.944, 0.6519, 0.9045], ["N", 0.3675, 0.1043, 0.7182], ["O", 0.278, 0.8186, 0.906], ["Nb", 0.4803, 0.283, 0.7002], ["O", 0.5484, 0.4811, 0.8451], ["O", 0.118, 0.6296, 0.7268], ["O", 0.759, 0.0805, 0.9094], ["O", 0.928, 0.0876, 0.861], ["N", 0.7664, 0.3312, 0.9038], ["Hf", 0.016, 0.6991, 0.6978], ["O", 0.4607, 0.2765, 0.8892], ["O", 0.8174, 0.1722, 0.961], ["O", 0.8295, 0.5434, 0.8461], ["O", 0.8632, 0.4145, 0.7766], ["N", 0.3597, 0.1971, 0.9527], ["O", 0.6852, 0.3309, 0.9589], ["O", 0.0192, 0.7158, 0.7815], ["Hf", 0.9696, 0.5346, 0.813], ["O", 0.8105, 0.8108, 0.7904], ["O", 0.3654, 0.4598, 0.9128], ["O", 0.3665, 0.2229, 0.7726], ["O", 0.014, 0.9926, 0.6702], ["N", 0.1002, 0.7156, 0.8465], ["O", 0.2028, 0.3071, 0.85], ["Hf", 0.3917, 0.4602, 0.7441], ["O", 0.3174, 0.182, 0.6688], ["Nb", 0.9252, 0.8053, 0.7599], ["Hf", 0.198, 0.4041, 0.888], ["Hf", 0.3359, 0.0168, 0.9329], ["N", 0.8435, 0.6121, 0.7321], ["N", 0.596, 0.7776, 0.8201], ["O", 0.1147, 0.3135, 0.9591], ["Nb", 0.7522, 0.2178, 0.8013], ["O", 0.6553, 0.4947, 0.9126], ["O", 0.5395, 0.9955, 0.6753], ["O", 0.3092, 0.2935, 0.7149], ["Nb", 0.6458, 0.6338, 0.82], ["O", 0.1325, 0.5238, 0.7986], ["N", 0.5664, 0.4452, 0.73], ["Hf", 0.0255, 0.2182, 0.7545], ["O", 0.5075, 0.0308, 0.9593], ["O", 0.3089, 0.6751, 0.9604], ["O", 0.8334, 0.6638, 0.9584], ["Hf", 0.978, 0.8334, 0.9353], ["O", 0.416, 0.5105, 0.7888], ["Hf", 0.423, 0.0893, 0.8649], ["Nb", 0.9482, 0.7357, 0.8656], ["O", 0.6211, 0.223, 0.851], ["O", 0.5186, 0.4959, 0.962], ["N", 0.9919, 0.5247, 0.9562], ["O", 0.1849, 0.4167, 0.7416], ["N", 0.7869, 0.7515, 0.8491], ["O", 0.9172, 0.2872, 0.7207], ["Nb", 0.1676, 0.6653, 0.9376], ["O", 0.9928, 0.3071, 0.8966], ["O", 0.5403, 0.4833, 0.6728], ["O", 0.6157, 0.2681, 0.7872], ["N", 0.4091, 0.8961, 0.8503], ["N", 0.3924, 0.8658, 0.7328], ["O", 0.6881, 0.9939, 0.7182], ["Hf", 0.1297, 0.096, 0.8679], ["O", 0.2738, 0.9582, 0.7805], ["O", 0.8113, 0.8257, 0.7264], ["O", 0.1427, 0.2021, 0.9056], ["O", 0.4995, 0.6518, 0.7225], ["Hf", 0.7107, 0.1694, 0.6985], ["N", 0.1591, 0.8433, 0.9546], ["Nb", 0.5044, 0.881, 0.8145], ["O", 0.1493, 0.2549, 0.7918], ["Hf", 0.2462, 0.4445, 0.8138], ["O", 0.173, 0.5706, 0.9017], ["N", 0.0414, 0.1093, 0.7196], ["O", 0.0341, 0.9701, 0.83], ["Hf", 0.8543, 0.9849, 0.6961], ["O", 0.1587, 0.8516, 0.6725], ["Hf", 0.0911, 0.448, 0.7037], ["Nb", 0.7214, 0.4504, 0.7555], ["O", 0.2509, 0.0294, 0.893], ["O", 0.5099, 0.0762, 0.9058], ["Hf", 0.2025, 0.0911, 0.7967], ["O", 0.0328, 0.0023, 0.7693], ["N", 0.965, 0.9912, 0.9551], ["O", 0.6835, 0.8099, 0.6743], ["O", 0.0006, 0.5255, 0.6741], ["Hf", 0.6771, 0.6349, 0.7028], ["Nb", 0.459, 0.3769, 0.9293], ["Hf", 0.9785, 0.166, 0.9337], ["O", 0.3547, 0.7543, 0.7909], ["Hf", 0.8297, 0.939, 0.8286], ["O", 0.2975, 0.1247, 0.8379], ["Hf", 0.8271, 0.2029, 0.869], ["Nb", 0.4866, 0.8272, 0.7045], ["N", 0.888, 0.3346, 0.8314], ["O", 0.086, 0.8775, 0.7262], ["O", 0.8512, 0.151, 0.7784], ["O", 0.6358, 0.2537, 0.7304], ["O", 0.8382, 0.1383, 0.6701], ["O", 0.1577, 0.3795, 0.6718]]}, "structure_after_r2scan": {"lattice_angstrom": [[9.567, 5.524, 0.0], [-9.567, 5.524, 0.0], [0.0, 0.0, 44.426]], "sites_fractional": [["Ga", 0.9999, 0.5008, 0.6313], ["Ga", 0.1694, 0.834, 0.6317], ["Ga", 0.0039, 0.9969, 0.6296], ["Ga", 0.1678, 0.3364, 0.6322], ["Ga", 0.3348, 0.666, 0.6347], ["Ga", 0.3307, 0.1646, 0.6284], ["Ga", 0.5025, 0.4951, 0.6322], ["Ga", 0.6671, 0.8261, 0.6323], ["Ga", 0.504, 0.9969, 0.6338], ["Ga", 0.6628, 0.3267, 0.631], ["Ga", 0.8337, 0.6656, 0.6314], ["Ga", 0.8372, 0.1617, 0.6293], ["N", 0.1699, 0.666, 0.6178], ["N", 0.3386, 0.999, 0.6176], ["N", 0.1645, 0.1686, 0.6162], ["N", 0.3382, 0.502, 0.6184], ["N", 0.5019, 0.8303, 0.6185], ["N", 0.4999, 0.3297, 0.616], ["N", 0.6671, 0.6627, 0.6169], ["N", 0.8335, 0.9924, 0.6168], ["N", 0.6683, 0.1622, 0.6172], ["N", 0.8302, 0.4961, 0.6177], ["N", 0.0012, 0.8298, 0.6162], ["N", 0.9993, 0.3338, 0.6168], ["Ga", 0.1679, 0.6668, 0.5738], ["Ga", 0.3346, 0.9993, 0.5734], ["Ga", 0.166, 0.1676, 0.5726], ["Ga", 0.3344, 0.5011, 0.5741], ["Ga", 0.4999, 0.8327, 0.5741], ["Ga", 0.5005, 0.3338, 0.5727], ["Ga", 0.6667, 0.6663, 0.5733], ["Ga", 0.8328, 0.9982, 0.5729], ["Ga", 0.6662, 0.1656, 0.5733], ["Ga", 0.8328, 0.4995, 0.5735], ["Ga", 0.0, 0.8325, 0.5728], ["Ga", 0.0002, 0.3339, 0.5731], ["N", 0.0, 0.5, 0.5587], ["N", 0.1667, 0.8333, 0.5587], ["N", 0.0, 0.0, 0.5587], ["N", 0.1667, 0.3333, 0.5587], ["N", 0.3333, 0.6667, 0.5587], ["N", 0.3333, 0.1667, 0.5587], ["N", 0.5, 0.5, 0.5587], ["N", 0.6667, 0.8333, 0.5587], ["N", 0.5, 0.0, 0.5587], ["N", 0.6667, 0.3333, 0.5587], ["N", 0.8333, 0.6667, 0.5587], ["N", 0.8333, 0.1667, 0.5587], ["Ga", 0.0, 0.5, 0.5146], ["Ga", 0.1667, 0.8333, 0.5146], ["Ga", 0.0, 0.0, 0.5146], ["Ga", 0.1667, 0.3333, 0.5146], ["Ga", 0.3333, 0.6667, 0.5146], ["Ga", 0.3333, 0.1667, 0.5146], ["Ga", 0.5, 0.5, 0.5146], ["Ga", 0.6667, 0.8333, 0.5146], ["Ga", 0.5, 0.0, 0.5146], ["Ga", 0.6667, 0.3333, 0.5146], ["Ga", 0.8333, 0.6667, 0.5146], ["Ga", 0.8333, 0.1667, 0.5146], ["N", 0.1667, 0.6667, 0.5002], ["N", 0.3333, 1.0, 0.5002], ["N", 0.1667, 0.1667, 0.5002], ["N", 0.3333, 0.5, 0.5002], ["N", 0.5, 0.8333, 0.5002], ["N", 0.5, 0.3333, 0.5002], ["N", 0.6667, 0.6667, 0.5002], ["N", 0.8333, 1.0, 0.5002], ["N", 0.6667, 0.1667, 0.5002], ["N", 0.8333, 0.5, 0.5002], ["N", 0.0, 0.8333, 0.5002], ["N", 1.0, 0.3333, 0.5002], ["Ga", 0.1667, 0.6667, 0.4562], ["Ga", 0.3333, 1.0, 0.4562], ["Ga", 0.1667, 0.1667, 0.4562], ["Ga", 0.3333, 0.5, 0.4562], ["Ga", 0.5, 0.8333, 0.4562], ["Ga", 0.5, 0.3333, 0.4562], ["Ga", 0.6667, 0.6667, 0.4562], ["Ga", 0.8333, 1.0, 0.4562], ["Ga", 0.6667, 0.1667, 0.4562], ["Ga", 0.8333, 0.5, 0.4562], ["Ga", 0.0, 0.8333, 0.4562], ["Ga", 1.0, 0.3333, 0.4562], ["N", 0.0, 0.5, 0.4418], ["N", 0.1667, 0.8333, 0.4418], ["N", 0.0, 0.0, 0.4418], ["N", 0.1667, 0.3333, 0.4418], ["N", 0.3333, 0.6667, 0.4418], ["N", 0.3333, 0.1667, 0.4418], ["N", 0.5, 0.5, 0.4418], ["N", 0.6667, 0.8333, 0.4418], ["N", 0.5, 0.0, 0.4418], ["N", 0.6667, 0.3333, 0.4418], ["N", 0.8333, 0.6667, 0.4418], ["N", 0.8333, 0.1667, 0.4418], ["Ga", 0.0, 0.5, 0.3977], ["Ga", 0.1667, 0.8333, 0.3977], ["Ga", 0.0, 0.0, 0.3977], ["Ga", 0.1667, 0.3333, 0.3977], ["Ga", 0.3333, 0.6667, 0.3977], ["Ga", 0.3333, 0.1667, 0.3977], ["Ga", 0.5, 0.5, 0.3977], ["Ga", 0.6667, 0.8333, 0.3977], ["Ga", 0.5, 0.0, 0.3977], ["Ga", 0.6667, 0.3333, 0.3977], ["Ga", 0.8333, 0.6667, 0.3977], ["Ga", 0.8333, 0.1667, 0.3977], ["N", 0.1667, 0.6667, 0.3833], ["N", 0.3333, 1.0, 0.3833], ["N", 0.1667, 0.1667, 0.3833], ["N", 0.3333, 0.5, 0.3833], ["N", 0.5, 0.8333, 0.3833], ["N", 0.5, 0.3333, 0.3833], ["N", 0.6667, 0.6667, 0.3833], ["N", 0.8333, 1.0, 0.3833], ["N", 0.6667, 0.1667, 0.3833], ["N", 0.8333, 0.5, 0.3833], ["N", 0.0, 0.8333, 0.3833], ["N", 1.0, 0.3333, 0.3833], ["H", 0.3333, 1.0, 0.3603], ["H", 0.1667, 0.1667, 0.3603], ["H", 0.3333, 0.5, 0.3603], ["H", 0.5, 0.8333, 0.3603], ["H", 0.6667, 0.6667, 0.3603], ["H", 0.6667, 0.1667, 0.3603], ["H", 0.8333, 0.5, 0.3603], ["H", 0.0, 0.8333, 0.3603], ["H", 1.0, 0.3333, 0.3603], ["Ga", 0.9981, 0.5021, 0.9988], ["Ga", 0.1651, 0.8373, 0.9987], ["Ga", 0.9989, 0.0034, 0.9972], ["Ga", 0.1614, 0.3326, 0.9988], ["Ga", 0.3302, 0.6665, 0.0017], ["Ga", 0.3367, 0.1747, 0.9953], ["Ga", 0.4995, 0.4996, 0.0016], ["Ga", 0.6689, 0.8376, 0.0071], ["Ga", 0.5009, 0.0061, 0.0002], ["Ga", 0.6662, 0.3338, 0.9997], ["Ga", 0.8328, 0.6665, 0.0003], ["Ga", 0.8327, 0.173, 0.0017], ["N", 0.1647, 0.6702, 0.0146], ["N", 0.3325, 0.0044, 0.0131], ["N", 0.1679, 0.1681, 0.0129], ["N", 0.3311, 0.4997, 0.0139], ["N", 0.4996, 0.836, 0.014], ["N", 0.5007, 0.3334, 0.0146], ["N", 0.6671, 0.6694, 0.0148], ["N", 0.8345, 0.0053, 0.015], ["N", 0.6653, 0.1687, 0.0155], ["N", 0.8316, 0.5007, 0.0145], ["N", 0.9981, 0.8361, 0.0139], ["N", 0.9994, 0.3386, 0.015], ["Ga", 0.165, 0.6672, 0.0582], ["Ga", 0.3324, 0.0013, 0.0573], ["Ga", 0.1677, 0.1668, 0.057], ["Ga", 0.3321, 0.4988, 0.0582], ["Ga", 0.4985, 0.8341, 0.0591], ["Ga", 0.4995, 0.3314, 0.0581], ["Ga", 0.6672, 0.6655, 0.0593], ["Ga", 0.8361, 0.0026, 0.0592], ["Ga", 0.6665, 0.1674, 0.0588], ["Ga", 0.8333, 0.4995, 0.0582], ["Ga", 0.0004, 0.8343, 0.0577], ["Ga", 0.0007, 0.335, 0.0584], ["N", 0.0, 0.5, 0.0729], ["N", 0.1667, 0.8333, 0.0729], ["N", 0.0, 0.0, 0.0729], ["N", 0.1667, 0.3333, 0.0729], ["N", 0.3333, 0.6667, 0.0729], ["N", 0.3333, 0.1667, 0.0729], ["N", 0.5, 0.5, 0.0729], ["N", 0.6667, 0.8333, 0.0729], ["N", 0.5, 0.0, 0.0729], ["N", 0.6667, 0.3333, 0.0729], ["N", 0.8333, 0.6667, 0.0729], ["N", 0.8333, 0.1667, 0.0729], ["Ga", 0.0, 0.5, 0.1169], ["Ga", 0.1667, 0.8333, 0.1169], ["Ga", 0.0, 0.0, 0.1169], ["Ga", 0.1667, 0.3333, 0.1169], ["Ga", 0.3333, 0.6667, 0.1169], ["Ga", 0.3333, 0.1667, 0.1169], ["Ga", 0.5, 0.5, 0.1169], ["Ga", 0.6667, 0.8333, 0.1169], ["Ga", 0.5, 0.0, 0.1169], ["Ga", 0.6667, 0.3333, 0.1169], ["Ga", 0.8333, 0.6667, 0.1169], ["Ga", 0.8333, 0.1667, 0.1169], ["N", 0.1667, 0.6667, 0.1313], ["N", 0.3333, 1.0, 0.1313], ["N", 0.1667, 0.1667, 0.1313], ["N", 0.3333, 0.5, 0.1313], ["N", 0.5, 0.8333, 0.1313], ["N", 0.5, 0.3333, 0.1313], ["N", 0.6667, 0.6667, 0.1313], ["N", 0.8333, 1.0, 0.1313], ["N", 0.6667, 0.1667, 0.1313], ["N", 0.8333, 0.5, 0.1313], ["N", 0.0, 0.8333, 0.1313], ["N", 1.0, 0.3333, 0.1313], ["Ga", 0.1667, 0.6667, 0.1754], ["Ga", 0.3333, 1.0, 0.1754], ["Ga", 0.1667, 0.1667, 0.1754], ["Ga", 0.3333, 0.5, 0.1754], ["Ga", 0.5, 0.8333, 0.1754], ["Ga", 0.5, 0.3333, 0.1754], ["Ga", 0.6667, 0.6667, 0.1754], ["Ga", 0.8333, 1.0, 0.1754], ["Ga", 0.6667, 0.1667, 0.1754], ["Ga", 0.8333, 0.5, 0.1754], ["Ga", 0.0, 0.8333, 0.1754], ["Ga", 1.0, 0.3333, 0.1754], ["N", 0.0, 0.5, 0.1898], ["N", 0.1667, 0.8333, 0.1898], ["N", 0.0, 0.0, 0.1898], ["N", 0.1667, 0.3333, 0.1898], ["N", 0.3333, 0.6667, 0.1898], ["N", 0.3333, 0.1667, 0.1898], ["N", 0.5, 0.5, 0.1898], ["N", 0.6667, 0.8333, 0.1898], ["N", 0.5, 0.0, 0.1898], ["N", 0.6667, 0.3333, 0.1898], ["N", 0.8333, 0.6667, 0.1898], ["N", 0.8333, 0.1667, 0.1898], ["Ga", 0.0, 0.5, 0.2338], ["Ga", 0.1667, 0.8333, 0.2338], ["Ga", 0.0, 0.0, 0.2338], ["Ga", 0.1667, 0.3333, 0.2338], ["Ga", 0.3333, 0.6667, 0.2338], ["Ga", 0.3333, 0.1667, 0.2338], ["Ga", 0.5, 0.5, 0.2338], ["Ga", 0.6667, 0.8333, 0.2338], ["Ga", 0.5, 0.0, 0.2338], ["Ga", 0.6667, 0.3333, 0.2338], ["Ga", 0.8333, 0.6667, 0.2338], ["Ga", 0.8333, 0.1667, 0.2338], ["N", 0.1667, 0.6667, 0.2482], ["N", 0.3333, 1.0, 0.2482], ["N", 0.1667, 0.1667, 0.2482], ["N", 0.3333, 0.5, 0.2482], ["N", 0.5, 0.8333, 0.2482], ["N", 0.5, 0.3333, 0.2482], ["N", 0.6667, 0.6667, 0.2482], ["N", 0.8333, 1.0, 0.2482], ["N", 0.6667, 0.1667, 0.2482], ["N", 0.8333, 0.5, 0.2482], ["N", 0.0, 0.8333, 0.2482], ["N", 1.0, 0.3333, 0.2482], ["H", 0.3333, 1.0, 0.2712], ["H", 0.1667, 0.1667, 0.2712], ["H", 0.3333, 0.5, 0.2712], ["H", 0.5, 0.8333, 0.2712], ["H", 0.6667, 0.6667, 0.2712], ["H", 0.6667, 0.1667, 0.2712], ["H", 0.8333, 0.5, 0.2712], ["H", 0.0, 0.8333, 0.2712], ["H", 1.0, 0.3333, 0.2712], ["Nb", 0.8351, 0.4978, 0.9297], ["O", 0.7189, 0.0483, 0.8325], ["O", 0.6305, 0.2797, 0.6722], ["O", 0.8385, 0.6708, 0.6734], ["Nb", 0.6796, 0.1651, 0.931], ["O", 0.3418, 0.6933, 0.6768], ["O", 0.6781, 0.5337, 0.7853], ["O", 0.5674, 0.0256, 0.7869], ["Hf", 0.6585, 0.4051, 0.8699], ["Nb", 0.1711, 0.0747, 0.7037], ["Nb", 0.2505, 0.7206, 0.8667], ["O", 0.9934, 0.9054, 0.8932], ["O", 0.2737, 0.5658, 0.8509], ["Hf", 0.4513, 0.0959, 0.7597], ["Hf", 0.2169, 0.7456, 0.765], ["N", 0.9403, 0.6502, 0.9031], ["N", 0.3622, 0.0971, 0.7173], ["O", 0.2741, 0.8152, 0.9056], ["Nb", 0.4728, 0.2745, 0.6995], ["O", 0.5439, 0.4732, 0.8457], ["O", 0.1193, 0.6357, 0.7263], ["O", 0.7654, 0.0797, 0.9091], ["O", 0.9368, 0.0856, 0.8603], ["N", 0.7707, 0.3289, 0.9028], ["Hf", 0.0152, 0.7025, 0.6977], ["O", 0.4702, 0.2763, 0.8885], ["O", 0.8225, 0.1714, 0.9605], ["O", 0.8168, 0.5551, 0.8403], ["O", 0.8529, 0.4098, 0.7781], ["N", 0.364, 0.1932, 0.9522], ["O", 0.6874, 0.328, 0.9581], ["O", 0.0177, 0.7073, 0.7806], ["Hf", 0.9666, 0.5337, 0.8132], ["O", 0.814, 0.794, 0.7943], ["O", 0.3744, 0.4604, 0.9105], ["O", 0.3615, 0.2117, 0.7713], ["O", 0.0113, 0.9966, 0.6715], ["N", 0.0928, 0.7026, 0.8468], ["O", 0.2024, 0.3032, 0.8485], ["Hf", 0.3886, 0.4554, 0.7441], ["O", 0.3113, 0.1814, 0.6688], ["Nb", 0.9189, 0.7954, 0.7601], ["Hf", 0.2047, 0.4049, 0.8865], ["Hf", 0.3415, 0.0137, 0.9324], ["N", 0.8382, 0.6043, 0.7318], ["N", 0.6, 0.7694, 0.821], ["O", 0.1184, 0.3114, 0.9591], ["Nb", 0.746, 0.2171, 0.8016], ["O", 0.6582, 0.4924, 0.9122], ["O", 0.5347, 0.9927, 0.6755], ["O", 0.2982, 0.2843, 0.7154], ["Nb", 0.6477, 0.6225, 0.8208], ["O", 0.1357, 0.5376, 0.7941], ["N", 0.559, 0.4376, 0.7287], ["Hf", 0.0182, 0.2354, 0.7524], ["O", 0.5111, 0.0263, 0.9588], ["O", 0.3145, 0.6747, 0.9604], ["O", 0.8362, 0.6612, 0.9586], ["Hf", 0.9806, 0.8318, 0.9358], ["O", 0.4056, 0.5008, 0.7888], ["Hf", 0.4266, 0.0878, 0.8639], ["Nb", 0.9492, 0.7532, 0.8638], ["O", 0.6236, 0.2237, 0.8489], ["O", 0.5162, 0.4911, 0.9615], ["N", 0.997, 0.5252, 0.9559], ["O", 0.1891, 0.4267, 0.7396], ["N", 0.7769, 0.75, 0.8545], ["O", 0.9206, 0.302, 0.719], ["Nb", 0.1731, 0.6639, 0.9374], ["O", 0.0001, 0.3056, 0.896], ["O", 0.536, 0.4822, 0.6723], ["O", 0.6064, 0.2594, 0.7861], ["N", 0.4075, 0.8923, 0.85], ["N", 0.3905, 0.8591, 0.7342], ["O", 0.6849, 0.9952, 0.7186], ["Hf", 0.1359, 0.0962, 0.8683], ["O", 0.271, 0.9475, 0.7809], ["O", 0.7999, 0.8174, 0.7281], ["O", 0.1514, 0.2045, 0.9054], ["O", 0.4957, 0.6469, 0.7226], ["Hf", 0.709, 0.1687, 0.698], ["N", 0.1626, 0.8425, 0.9548], ["Nb", 0.511, 0.8773, 0.8156], ["O", 0.1409, 0.2514, 0.7893], ["Hf", 0.2347, 0.4394, 0.812], ["O", 0.18, 0.5694, 0.9016], ["N", 0.0285, 0.1048, 0.7227], ["O", 0.0293, 0.9372, 0.8349], ["Hf", 0.8468, 0.9787, 0.6979], ["O", 0.1572, 0.8494, 0.6721], ["Hf", 0.1002, 0.4619, 0.7016], ["Nb", 0.7122, 0.4413, 0.7543], ["O", 0.2588, 0.0311, 0.8926], ["O", 0.5151, 0.0738, 0.9049], ["Hf", 0.2051, 0.0877, 0.796], ["O", 0.0302, 0.9813, 0.7727], ["N", 0.9674, 0.9896, 0.9553], ["O", 0.679, 0.8071, 0.6747], ["O", 0.0004, 0.5301, 0.6729], ["Hf", 0.6716, 0.6291, 0.7026], ["Nb", 0.463, 0.3749, 0.9282], ["Hf", 0.9841, 0.1657, 0.9333], ["O", 0.3681, 0.7527, 0.7914], ["Hf", 0.8267, 0.9271, 0.8303], ["O", 0.2966, 0.1203, 0.8373], ["Hf", 0.8361, 0.2003, 0.8683], ["Nb", 0.4815, 0.8228, 0.7052], ["N", 0.8941, 0.3369, 0.8318], ["O", 0.0727, 0.8778, 0.7251], ["O", 0.8447, 0.1579, 0.7771], ["O", 0.6304, 0.247, 0.7298], ["O", 0.8365, 0.1349, 0.6706], ["O", 0.1576, 0.378, 0.6712]]}, "definitions": "The barrier for holes is the channel's valence edge less the insulator's, and that for electrons is the insulator's conduction edge less the channel's. By our own rule, the glass's valence edge passes over one filled level for every 20 anions, which in oxides usually puts it 0.2 to 0.7 eV under the highest, and with nitrogen can put it further. Its conduction edge passes over up to as many empty levels that are spread over fewer than ten atoms.", "run_times": ["r²SCAN and HSE06 on the channel's crystal (4 atoms): 11 s on 16 vCPUs (Intel Xeon).", "melt, quench and vibrations of the glass with PET-MAD, 6 runs (105 atoms): 1,153 to 2,369 s each on 4 vCPUs (AMD EPYC, Intel Xeon).", "r²SCAN relaxation of the glass in the DFT code, 6 runs (105 atoms): 283 to 1,343 s each on 16 vCPUs (AMD EPYC, Intel Xeon).", "levels of the glass in the DFT code, once with HSE06 and twice with dielectric-dependent PBE0, 6 runs (105 atoms): 607 to 931 s each on 16 vCPUs (Intel Xeon).", "melt and quench of the insulator on the channel with PET-MAD, 10 runs (281 atoms): 701 to 1,917 s each on 16 vCPUs (AMD EPYC, Intel Xeon).", "r²SCAN relaxation of the stack in the DFT code, 10 runs (371 atoms): 555 to 1,282 s each on 16 vCPUs (AMD EPYC, Intel Xeon)."]}